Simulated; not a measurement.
{"formula": "LaFeGa4", "space_group": "Cmcm", "property": "relaxed structure and formation energy", "method": {"name": "r²SCAN", "program": "dft", "known_error": "On magnetic metals in our tests, it missed measured formation enthalpies by 0.08 eV per atom and volumes by 2% on average. Its competing phases and elements may have used any of our builds. Put on one zero, their energies agreed within 0.13 meV per atom in nine of ten, but about one magnetic run in fifty ended in another state."}, "notes": ["A learned potential took the relaxation's first steps, and DFT finished it. No distortion of lower symmetry was looked for, except any that an order of spins or orbitals brings, so the crystal may be unstable against one.", "The hull is built from a list of measured and predicted phases of these elements, in the same method. Most of those were relaxed by a learned potential and then loosely by DFT, which in a few left the potential's cell as it was.", "In our tests the cohesive energies of 22 transition metals missed by 0.4 eV per atom on average, and a compound carries its elements' errors in proportion.", "The states at the Fermi level are averaged over about 0.1 eV.", "A label such as Ga1 counts that element's sites, in the structure's order.", "The formation energy is relative to double hcp La, ferromagnetic bcc Fe and α-Ga.", "Our list of phases has no other structure of this formula, so none was compared.", "r²SCAN puts the magnetic metals Cr, Fe and Co too low in energy beside many of their compounds, so one that has been made can seem unstable, most of all where that element is among its competing phases. In our tests, the formation energies of CoSb, Co₂P, Zr₂Co, HfCo₂, FeGe, FeSi and Cr₃Si lay about 0.1 to 0.2 eV per atom above measured ones, but those of Pt's alloys with Cr or Fe (CrPt₃, FePt, FePt₃ and Fe₃Pt) lay about as far below.", "r²SCAN can give a metal moments that are too large, or that the real one lacks, and can choose the wrong order."], "caution": "Some of these results are doubtful; see the notes after them.", "values": {"formation_energy_eV_per_atom": -0.377, "energy_above_hull_meV_per_atom": 116, "cohesive_energy_eV_per_atom": 3.7, "band_gap_eV": 0.0, "states_at_fermi_level_per_eV_per_atom": 0.44, "unenhanced_sommerfeld_coefficient_mJ_per_K2_per_mol_of_atoms": 1.04, "density_g_per_cm3": 6.97, "volume_Å3_per_atom": 18.8, "magnetic_order": "antiferromagnetic", "kind_of_order_is_decided_in_this_method": true, "net_moment_μB_per_formula_unit": 0.0, "dimensions_of_bonding": 3, "is_polar": false, "nearest_neighbours_Å": {"Fe–Ga": 2.38, "Ga–Ga": 2.56, "La–Ga": 3.07}, "neighbours": {"La": "13 Ga at 3.07 to 3.49 Å and 2 Fe at 3.40 Å", "Fe": "7 Ga (1 at 2.38, 2 at 2.47 and 4 at 2.55 Å) and 2 La at 3.40 Å", "Ga1": "8 Ga (4 at 2.96, 2 at 3.05 and 2 at 3.28 Å) and 4 La at 3.24 Å [cuboctahedron]", "Ga2": "1 Fe at 2.38 Å, 8 Ga (4 at 2.96 and 4 at 3.05 Å) and 3 La (1 at 3.07 and 2 at 3.33 Å) [distorted cuboctahedron]", "Ga3": "3 Fe (1 at 2.47 and 2 at 2.55 Å), 6 Ga (1 at 2.56, 2 at 3.04 and 3 at 3.05 Å) and 3 La (2 at 3.16 and 1 at 3.49 Å)"}, "shortest_distances_of_other_pairs_Å": {"Fe–Fe": 4.0}, "lowest_mixture_of_other_formulas": [{"formula": "LaGa3", "space_group": "C2/m", "share_of_atoms": 0.424, "formation_energy_eV_per_atom": -0.682, "structure_is_by_analogy": true}, {"formula": "La2FeGa10", "space_group": "I4/mmm", "share_of_atoms": 0.394, "formation_energy_eV_per_atom": -0.459, "structure_is_by_analogy": true}, {"formula": "Fe3Ga", "space_group": "Pm-3m", "share_of_atoms": 0.182, "formation_energy_eV_per_atom": -0.126, "structure_is_from": "the Materials Project"}], "energy_above_that_mixture_meV_per_atom": 116}, "structure": {"cell": {"a": 4.253, "b": 16.188, "c": 6.555}, "sites": [["La", "4c", 0, 0.3877, 0.25], ["Fe", "4c", 0, 0.724, 0.25], ["Ga", "4a", 0, 0, 0], ["Ga", "4c", 0, 0.5771, 0.25], ["Ga", "8f", 0, 0.1869, 0.0551]], "relaxed_in": "r²SCAN", "before_relaxation": {"source": "a calculated one from the Alexandria database", "space_group": "Cmcm", "cell": {"a": 4.224, "b": 16.147, "c": 6.564}, "sites": [["La", "4c", 0, 0.3845, 0.25], ["Fe", "4c", 0, 0.7257, 0.25], ["Ga", "4a", 0, 0, 0], ["Ga", "4c", 0, 0.5781, 0.25], ["Ga", "8f", 0, 0.1886, 0.0543]]}}, "notes_on_the_results": {"notes": ["In its magnetic order, a distortion strains the crystal by up to 1.0% and shifts atoms by up to 0.02 Å, which is averaged out in the structure that is given."]}, "run_times": {"relaxation_and_ground_state": ["The learned potential PET-OMat, first guess at the structure, which DFT may not use (12 atoms): 10 s on 4 vCPUs (AMD EPYC).", "r²SCAN single point, 2 runs (12 atoms): 18 s (200 k-points, light settings) and 26 s (48 k-points, spin-polarised) on 4 vCPUs (Intel Xeon).", "r²SCAN single point, 21 runs (spin-polarised): from 14 s (12 atoms, 200 k-points, light settings) to 4.5 min (24 atoms, 216 k-points) on 16 vCPUs (Intel Xeon), summing to 15 min.", "r²SCAN relaxation, 3 runs (spin-polarised): from 24 s (12 atoms, 162 k-points, 7 steps) to 2.3 min (24 atoms, 100 k-points, 6 steps) on 16 vCPUs (Intel Xeon), summing to 4.0 min.", "r²SCAN single point with band energies (24 atoms, 216 k-points, bands at 260 k-points, spin-polarised): 6.0 min on 16 vCPUs (Intel Xeon).", "Together these used 6.7 vCPU-hours."]}}